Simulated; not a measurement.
{"formula": "CuFeCrS4", "space_group": "P4_122", "property": "band gap", "method": {"name": "HSE06, without phonons or spin–orbit coupling", "program": "dft", "known_error": "In our tests on 44 magnetic insulators of 3d metals, HSE06 missed the measured gap, mostly an edge of absorption, by 0.7 eV on average, and was usually too wide."}, "notes": ["HSE06's band edges were sought on its k-mesh, at points where the ground state's bands lie at or near their edges, and where its own levels pointed to a narrower gap. So a place that symmetry doesn't fix is usually taken from those bands, and is only rough.", "HSE06 can open a false gap in a magnetic chalcogenide, pnictide or intermetallic compound of V, Cr, Fe, Co or Ni that is really a metal, or make a real gap far too wide: in one of our tests three times the measured one.", "Coordinates of k are in the reciprocal axes of the conventional cell.", "The remaining notes are on the crystal's structure and ground state.", "r²SCAN can give a metal moments that are too large, or that the real one lacks, and can choose the wrong order."], "caution": "The crystal's structure or ground state is in some doubt; see the notes after the results.", "structure": {"cell": {"a": 6.877, "c": 9.713}, "sites": [["Cu", "4c", 0.2441, 0.2441, 0.375], ["Fe", "4a", 0, 0.2523, 0], ["Cr", "4b", 0.5, 0.2504, 0], ["S", "8d", 0.0177, 0.2427, 0.7621], ["S", "8d", 0.2436, 0.4839, 0.9958]], "relaxed_in": "r²SCAN", "starting_structure": "a calculated one from the Open Quantum Materials Database"}, "values": {"band_gap_eV": 0.21, "gap_type": "indirect", "valence_top_at": "Γ", "conduction_bottom_at": "M", "least_direct_gap_eV": 0.6, "least_direct_gap_at": "near k = (0.07, 0.05, 0.09)"}, "ground_state": {"method": "r²SCAN", "program": "dft", "energy_above_hull_meV_per_atom": 42, "band_gap_eV": 0.0, "magnetic_order": "antiferromagnetic"}, "notes_on_the_results": {"notes": ["The remaining notes are on the crystal's structure and ground state.", "In its magnetic order, a distortion shifts atoms by up to 0.03 Å, which is averaged out in the structure that is given.", "The ground state's bands, in r²SCAN, touch or overlap only slightly, and that functional can close a real gap."]}, "run_times": {"this_property": ["HSE06 single point with band energies, 5 runs (28 atoms, 32 k-points, spin-polarised): from 3.7 min (bands at 4 k-points) to 5.0 min (bands at 14 k-points) on 32 vCPUs (AMD EPYC), summing to 22 min.", "PBEsol+U single point, 6 runs (28 atoms, 8 k-points, spin-polarised): 20 to 36 s each on 4 vCPUs (AMD EPYC), summing to 3.1 min.", "PBEsol+U search for the lowest filling of the orbitals (28 atoms, 8 k-points, spin-polarised, light settings): 2.1 min on 4 vCPUs (AMD EPYC).", "Together these used 12 vCPU-hours."]}}